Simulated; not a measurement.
{"series": "Wet etching of Si(NH₂)₂F–NHSiH₃, with no further water molecules", "what_changes": "the etchant", "about": "These values are gathered from the members' own records, and the series may have further members that aren't given here. A pair of members is compared in the methods that have both. The methods disagree on it if two put it in opposite orders, each by more than any stated margin, and it's otherwise too close to tell if one is within that margin. Signs are counted likewise. A percentage is null where the mean size is within the margin. Agreement between methods doesn't show that they're right.", "quantities": [{"quantity": "the free-energy barrier at 25 °C, in kJ/mol, as the largest rise from the separate reactants, their complex or an intermediate", "methods_and_checks": ["Each cluster is a free molecule, whose name gives the bond that breaks after a dash, or as atoms 1 and 2 of its SMILES, and one step's rate isn't a film's etch rate. The functionals' values are def2-TZVPD single points by PySCF 2.15.1, in SMD water unless another continuum is named, on B3LYP-D4's structures, which a learned potential proposed, and with B3LYP-D4's vibrations. Any CCSD(T) is Psi4 1.11's DLPNO, with MP2's correction to the basis limit and ωB97M-V's solvation. The separate reactants are the cluster alone, and the etchant with its waters, each at 1 mol/L but for water, which is pure. Every method's barrier is along the path whose top is the lowest found by ωB97M-V, though it may start from a minimum beside that path, and every method's highest free energy is on that same path, which needn't be the lowest by the other methods. These calculations missed their check against measurements. ωB97M-V's barriers are 13 kJ/mol (17%) off on average for molecules in water, and order 49 of 53 clearly different pairs rightly, but its differences are about as far off as the measured ones are large. Against films' etch rates it's 27 kJ/mol (30%) off for Si, Ge and their compounds, and 44 (54%) too low for metals' oxides. It orders only 24 of 35 clear pairs of films rightly, and wrongly makes nitride faster than silica in dilute HF, and Ge slower than Si in H₂O₂.", {"for": ["OH⁻", "H₃O⁺ (hydrolysis)", "F⁻", "HF₂⁻"], "about": "The continuum alone hydrates a small ion too weakly, so with few waters the separate reactants lie too high, by tens of kJ/mol where there are none, and the levels above them are too low. The barrier can still be much higher, with so little water to carry a proton or hydrate the group that leaves."}, {"for": ["OH⁻", "H₃O⁺ (hydrolysis)"], "about": "Water's own path also runs in such a bath, so a barrier above water's doesn't mean that this etchant slows the step."}]}, {"quantity": "the path's highest free energy above the separate reactants at 25 °C, in kJ/mol", "methods_and_checks": ["Each cluster is a free molecule, whose name gives the bond that breaks after a dash, or as atoms 1 and 2 of its SMILES, and one step's rate isn't a film's etch rate. The functionals' values are def2-TZVPD single points by PySCF 2.15.1, in SMD water unless another continuum is named, on B3LYP-D4's structures, which a learned potential proposed, and with B3LYP-D4's vibrations. Any CCSD(T) is Psi4 1.11's DLPNO, with MP2's correction to the basis limit and ωB97M-V's solvation. The separate reactants are the cluster alone, and the etchant with its waters, each at 1 mol/L but for water, which is pure. Every method's barrier is along the path whose top is the lowest found by ωB97M-V, though it may start from a minimum beside that path, and every method's highest free energy is on that same path, which needn't be the lowest by the other methods. These calculations missed their check against measurements. ωB97M-V's barriers are 13 kJ/mol (17%) off on average for molecules in water, and order 49 of 53 clearly different pairs rightly, but its differences are about as far off as the measured ones are large. Against films' etch rates it's 27 kJ/mol (30%) off for Si, Ge and their compounds, and 44 (54%) too low for metals' oxides. It orders only 24 of 35 clear pairs of films rightly, and wrongly makes nitride faster than silica in dilute HF, and Ge slower than Si in H₂O₂.", {"for": ["OH⁻", "H₃O⁺ (hydrolysis)", "F⁻", "HF₂⁻"], "about": "The continuum alone hydrates a small ion too weakly, so with few waters the separate reactants lie too high, by tens of kJ/mol where there are none, and the levels above them are too low. The barrier can still be much higher, with so little water to carry a proton or hydrate the group that leaves."}, {"for": ["OH⁻", "H₃O⁺ (hydrolysis)"], "about": "Water's own path also runs in such a bath, so a barrier above water's doesn't mean that this etchant slows the step."}], "members": [{"member": "water", "ωB97M-V": 87.3, "PBE0-D3(BJ)": 82.2, "r²SCAN-D4": 76.5, "LC-ωPBE-D3(BJ)": 86.1, "CCSD(T)": 96.3, "ωB97M-V in C-PCM": 93.0}, {"member": "OH⁻", "ωB97M-V": 31.6, "PBE0-D3(BJ)": 36.3, "r²SCAN-D4": 30.0, "LC-ωPBE-D3(BJ)": 39.3, "CCSD(T)": 35.0, "ωB97M-V in C-PCM": 19.7}, {"member": "H₃O⁺ (hydrolysis)", "ωB97M-V": -1.5, "PBE0-D3(BJ)": -15.9, "r²SCAN-D4": -17.9, "LC-ωPBE-D3(BJ)": -10.5, "CCSD(T)": 0.8, "ωB97M-V in C-PCM": -26.7}, {"member": "HF", "ωB97M-V": 49.1, "PBE0-D3(BJ)": 47.7, "r²SCAN-D4": 41.3, "LC-ωPBE-D3(BJ)": 46.2, "CCSD(T)": 58.6, "ωB97M-V in C-PCM": 52.9}, {"member": "F⁻", "ωB97M-V": 70.0, "PBE0-D3(BJ)": 71.6, "r²SCAN-D4": 58.0, "LC-ωPBE-D3(BJ)": 90.7, "CCSD(T)": 63.1, "ωB97M-V in C-PCM": 66.5}, {"member": "HF₂⁻", "ωB97M-V": 34.4, "PBE0-D3(BJ)": 47.0, "r²SCAN-D4": 35.9, "LC-ωPBE-D3(BJ)": 48.1, "CCSD(T)": 32.6, "ωB97M-V in C-PCM": 34.6}, {"member": "H₃PO₄", "ωB97M-V": 0.3, "PBE0-D3(BJ)": -3.2, "r²SCAN-D4": -4.4, "LC-ωPBE-D3(BJ)": -3.1, "CCSD(T)": 3.5, "ωB97M-V in C-PCM": 7.4}], "agreement": {"margin": 4.0, "all methods": {"on_each_member's_sign": {"agree": 5, "disagree": 1, "too_close_to_tell": 1}, "on_each_pair's_order": {"agree": 17, "disagree": 1, "too_close_to_tell": 3}}, "PBE0-D3(BJ) against ωB97M-V": {"on_each_member's_sign": {"agree": 5, "disagree": 0, "too_close_to_tell": 2}, "on_each_pair's_order": {"agree": 18, "disagree": 0, "too_close_to_tell": 3}, "mean_difference": -0.786, "mean_absolute_difference_as_percent_of_the_mean_size": 15.8, "mean_absolute_difference_in_changes_between_members_as_percent_of_their_mean_size": 25.0}, "r²SCAN-D4 against ωB97M-V": {"on_each_member's_sign": {"agree": 5, "disagree": 0, "too_close_to_tell": 2}, "on_each_pair's_order": {"agree": 19, "disagree": 0, "too_close_to_tell": 2}, "mean_difference": -7.4, "mean_absolute_difference_as_percent_of_the_mean_size": 20.0, "mean_absolute_difference_in_changes_between_members_as_percent_of_their_mean_size": 19.0}, "LC-ωPBE-D3(BJ) against ωB97M-V": {"on_each_member's_sign": {"agree": 5, "disagree": 0, "too_close_to_tell": 2}, "on_each_pair's_order": {"agree": 17, "disagree": 1, "too_close_to_tell": 3}, "mean_difference": 3.66, "mean_absolute_difference_as_percent_of_the_mean_size": 21.4, "mean_absolute_difference_in_changes_between_members_as_percent_of_their_mean_size": 31.6}, "CCSD(T) against ωB97M-V": {"on_each_member's_sign": {"agree": 5, "disagree": 0, "too_close_to_tell": 2}, "on_each_pair's_order": {"agree": 19, "disagree": 0, "too_close_to_tell": 2}, "mean_difference": 2.67, "mean_absolute_difference_as_percent_of_the_mean_size": 13.2, "mean_absolute_difference_in_changes_between_members_as_percent_of_their_mean_size": 17.0}, "ωB97M-V in C-PCM against ωB97M-V": {"on_each_member's_sign": {"agree": 5, "disagree": 0, "too_close_to_tell": 2}, "on_each_pair's_order": {"agree": 19, "disagree": 0, "too_close_to_tell": 2}, "mean_difference": -3.4, "mean_absolute_difference_as_percent_of_the_mean_size": 20.9, "mean_absolute_difference_in_changes_between_members_as_percent_of_their_mean_size": 32.9}}}, {"quantity": "the free energy of the whole reaction with the neutral reagent, between separate molecules with no explicit water at 25 °C, in kJ/mol", "methods_and_checks": ["Each cluster is a free molecule, whose name gives the bond that breaks after a dash, or as atoms 1 and 2 of its SMILES, and one step's rate isn't a film's etch rate. The functionals' values are def2-TZVPD single points by PySCF 2.15.1, in SMD water unless another continuum is named, on B3LYP-D4's structures, which a learned potential proposed, and with B3LYP-D4's vibrations. Any CCSD(T) is Psi4 1.11's DLPNO, with MP2's correction to the basis limit and ωB97M-V's solvation. The separate reactants are the cluster alone, and the etchant with its waters, each at 1 mol/L but for water, which is pure.", "Against eight measured equilibria, ωB97M-V's net reactions are 28 kJ/mol (109%) too favourable for the four in which HF replaces a borate's OH, and 6 (47%) off on average for the rest.", {"for": ["HF"], "about": "Against the NBS tables (Wagman et al., J. Phys. Chem. Ref. Data 11, Suppl. 2, 1982), ωB97M-V in SMD hydrates a lone HF 14 kJ/mol (43%) too weakly, and a water 4 kJ/mol (16%) too strongly, which by itself makes the side with HF too high."}], "members": [{"member": "water", "ωB97M-V": -39.7, "PBE0-D3(BJ)": -36.4, "r²SCAN-D4": -41.8, "LC-ωPBE-D3(BJ)": -35.8, "CCSD(T)": -38.2, "ωB97M-V in C-PCM": -43.9}, {"member": "HF", "ωB97M-V": -77.1, "PBE0-D3(BJ)": -72.6, "r²SCAN-D4": -81.5, "LC-ωPBE-D3(BJ)": -72.2, "CCSD(T)": -76.4, "ωB97M-V in C-PCM": -78.3}, {"member": "H₃PO₄", "note": "The form of N[Si](N)(F)OP(=O)(O)O that is used has NH₃(Si) and O(P) in place of the named form's NH₂(Si) and OH(P), since none was found that is clearly lower by ωB97M-V.", "ωB97M-V": -40.1, "PBE0-D3(BJ)": -42.3, "r²SCAN-D4": -47.0, "LC-ωPBE-D3(BJ)": -41.7, "CCSD(T)": -40.8, "ωB97M-V in C-PCM": -34.5}], "agreement": {"margin": 4.0, "all methods": {"on_each_member's_sign": {"agree": 3, "disagree": 0}, "on_each_pair's_order": {"agree": 2, "disagree": 1}}, "PBE0-D3(BJ) against ωB97M-V": {"on_each_member's_sign": {"agree": 3, "disagree": 0}, "on_each_pair's_order": {"agree": 2, "disagree": 0, "too_close_to_tell": 1}, "mean_difference": 1.87, "mean_absolute_difference_as_percent_of_the_mean_size": 6.4, "mean_absolute_difference_in_changes_between_members_as_percent_of_their_mean_size": 17.9}, "r²SCAN-D4 against ωB97M-V": {"on_each_member's_sign": {"agree": 3, "disagree": 0}, "on_each_pair's_order": {"agree": 2, "disagree": 0, "too_close_to_tell": 1}, "mean_difference": -4.47, "mean_absolute_difference_as_percent_of_the_mean_size": 8.5, "mean_absolute_difference_in_changes_between_members_as_percent_of_their_mean_size": 12.8}, "LC-ωPBE-D3(BJ) against ωB97M-V": {"on_each_member's_sign": {"agree": 3, "disagree": 0}, "on_each_pair's_order": {"agree": 2, "disagree": 0, "too_close_to_tell": 1}, "mean_difference": 2.4, "mean_absolute_difference_as_percent_of_the_mean_size": 6.6, "mean_absolute_difference_in_changes_between_members_as_percent_of_their_mean_size": 17.4}, "CCSD(T) against ωB97M-V": {"on_each_member's_sign": {"agree": 3, "disagree": 0}, "on_each_pair's_order": {"agree": 2, "disagree": 0, "too_close_to_tell": 1}, "mean_difference": 0.5, "mean_absolute_difference_as_percent_of_the_mean_size": 1.8, "mean_absolute_difference_in_changes_between_members_as_percent_of_their_mean_size": 5.9}, "ωB97M-V in C-PCM against ωB97M-V": {"on_each_member's_sign": {"agree": 3, "disagree": 0}, "on_each_pair's_order": {"agree": 2, "disagree": 0, "too_close_to_tell": 1}, "mean_difference": 0.0667, "mean_absolute_difference_as_percent_of_the_mean_size": 7.0, "mean_absolute_difference_in_changes_between_members_as_percent_of_their_mean_size": 26.2}}}]}